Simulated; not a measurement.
{"formula": "RhSnS", "space_group": "P2_1/c", "property": "point defect", "of": {"defect": "N on S's site"}, "method": {"name": "r²SCAN supercell at one k-point, searched from several starting structures in PBEsol, corrected for its size, and set against HSE06's band edges", "program": "VASP 6.6.1, with our DFT code for the band edges and the permittivity, and pydefect 0.10.1 for the correction", "known_error": "Twenty-four acceptors' levels were 0.26 eV from measured ones on average, and mostly too deep; formation energies were 0.5 eV off for Schottky and Frenkel pairs, nearly all in halides, and a like calculation of neutral oxygen vacancies was 0.8 eV off."}, "notes": ["Charges from +1 to −1 were calculated, in a supercell of 72 atoms whose images lie 11.7 Å apart. There, at one mean-value k-point, away from Γ, VASP relaxed nine defect structures with PBEsol, and then, with r²SCAN, the best at each charge that the defect held. A relaxation stops, often at its first step in the second functional, once it is predicted to gain under 4 meV more in the first or 8 meV in the second, and that gain is counted. One that runs out of steps may have up to 50 meV left. The size correction (after Kumagai and Oba) uses a static permittivity of 30 to 41 by axis.", "N₂ is taken as no richer than at 1000 K and 1 bar, and all else is at 0 K."], "caution": "The crystal's structure or ground state is in some doubt; see the notes after the results.", "structure": {"cell": {"a": 6.234, "b": 6.208, "c": 6.264, "beta": 111.93}, "sites": [["Rh", "4e", 0.2024, 0.0128, 0.1945], ["Sn", "4e", 0.3516, 0.6319, 0.1272], ["S", "4e", 0.1499, 0.1313, 0.8186]], "relaxed_in": "r²SCAN", "starting_structure": "a calculated one from the Alexandria database"}, "values": {"host_band_gap_eV": 0.55, "stable_charges": [1, 0, -1], "transition_levels": [{"charges": "+1/0", "above_valence_band_eV": 0.02, "below_conduction_band_eV": 0.54}, {"charges": "0/-1", "above_valence_band_eV": 0.14, "below_conduction_band_eV": 0.42}], "formation_energy_with_fermi_level_at_valence_band_top_eV": {"+1": 3.56, "0": 3.57, "-1": 3.71}, "formation_energy_with_fermi_level_in_mid_gap_eV": 3.43, "growth_for_these_energies": {"favours_the_defect": "most", "chemical_potentials_from_elements_at_0_K_eV": {"N": -1.03, "S": -0.85}, "in_equilibrium_with": ["N₂ gas at 1000 K and 1 bar", "solid RhSn (structure by analogy)"]}, "unpaired_electrons": {"+1": 0, "0": 1, "-1": 0}}, "ground_state": {"method": "r²SCAN", "program": "our DFT code", "energy_above_hull_meV_per_atom": 0, "magnetic_order": "none"}, "notes_on_the_results": {"notes": ["Aligned by the mean electrostatic potential, HSE06's valence-band top lies 0.22 eV below r²SCAN's, and its conduction-band bottom 0.07 eV above r²SCAN's, whose gap is 0.26 eV with the supercell's settings. These values leave out spin–orbit coupling, which hardly changes the ground state's gap. Unless it is said below, a deep level stays put while those edges move, so its depth changes by that edge's shift.", "At a charge of −1, it has 3 Rh at 2.17 to 2.37 Å and 1 Sn at 2.22 Å, where S had 3 Rh at 2.34 to 2.41 Å and 1 Sn at 2.61 Å. At a charge of 0, with one unpaired electron and 53% of the atoms' spin on one N and one Rh, it has 2 Rh at 2.08 Å and 1 Sn at 2.21 Å, where S had 3 Rh at 2.34 to 2.41 Å and 1 Sn at 2.61 Å (of which 1 Rh is now 2.79 Å away), and lies 0.3 Å off the site. At a charge of +1, it has 2 Rh at 1.96 to 2.02 Å and 1 Sn at 2.21 Å, where S had 3 Rh at 2.34 to 2.41 Å and 1 Sn at 2.61 Å (of which 1 Rh is now 3.08 Å away), and lies 0.6 Å off the site.", "The level (+1/0) lies inside r²SCAN's own valence band, and would leave the gap if it moved with that edge to HSE06's. The level (+1/0) lies so near the valence-band top that the charge +1 may not be stable. The charge 0 is stable by only 0.06 eV, which is within this method's error, so it may not be stable at all. Only the nearest neighbours are listed, so longer bonds may be left out.", "The remaining notes are on the crystal's structure and ground state.", "In r²SCAN, a gap as narrow as this crystal's is often half the real one, or less."]}, "run_times": {"this_property": ["Our DFT code, r²SCAN single point (12 atoms, 40 k-points): 14 s on 4 vCPUs (Intel Xeon Platinum 8175M).", "Our DFT code, HSE06 single point with band energies, 2 runs (12 atoms, 72 k-points): 3.5 min (bands at 5 k-points) and 3.7 min (bands at 7 k-points) on 16 vCPUs.", "Our DFT code, HSE06 single point (12 atoms, 72 k-points): 1.9 min on 16 vCPUs (AMD EPYC).", "Our DFT code, r²SCAN single point with band energies (12 atoms, 90 k-points, bands at 4 k-points): 6 s on 16 vCPUs (AMD EPYC).", "Our DFT code, r²SCAN DFPT Γ-point phonons, permittivity and Born charges with their ground state (12 atoms, 180 k-points, 8×8×8 k-mesh for the density and further k-points of its own for the field's response): 4.0 min on 16 vCPUs (AMD EPYC).", "pydefect, finite-size charge corrections, 8 runs: 2 to 3 s each on 4 vCPUs (AMD EPYC), summing to 17 s.", "Its runs, timed or not, include those on the perfect crystal, and any on an element, but not those behind its hull of competing phases."]}}